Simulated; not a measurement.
{"formula": "Cu6Zn2Ga", "space_group": "C2/m", "property": "Bader charges", "method": {"name": "r²SCAN, with Bader's analysis of the density", "program": "our DFT code", "known_error": "In our tests on over 100 crystals, our DFT code's and VASP's mean charges of an element differed by 0.01 e in the median, and by about 0.3 e at most, in perchlorates, where our DFT code's match a calculation with all the electrons."}, "notes": ["Sites are numbered by element in the order of the structure's list, and are given only where an element's atoms differ by 0.05 e or more.", "A Bader charge is not an oxidation state: in a salt it's usually smaller, and in an alloy it also counts how the atoms share the space.", "Our own script averages the atoms' charges, and gives any maximum of the density on a bond between two like atoms of a non-metal or metalloid to those atoms.", "Electrons between the atoms, as in an electride, count as an atom's unless the density has a maximum there."], "structure": {"cell": {"a": 7.947, "b": 3.754, "c": 7.681, "beta": 105.92}, "sites": [["Cu", "4i", 0.002, 0, 0.3362], ["Cu", "4i", 0.3339, 0, 0.1113], ["Cu", "4i", 0.3368, 0, 0.4451], ["Zn", "4i", 0.3265, 0, 0.7652], ["Ga", "2a", 0, 0, 0]], "relaxed_in": "r²SCAN", "starting_structure": "a calculated one from the Alexandria database"}, "values": {"mean_charges_e": {"Cu": -0.09, "Zn": 0.21, "Ga": 0.11}, "charges_of_unlike_sites_e": {"Cu1": -0.08, "Cu2": -0.13, "Cu3": -0.06}, "mean_basin_volumes_Å3": {"Cu": 12.1, "Zn": 11.9, "Ga": 13.5}}, "ground_state": {"method": "r²SCAN", "program": "our DFT code", "energy_above_hull_meV_per_atom": 29, "magnetic_order": "none"}, "run_times": {"this_property": ["Our DFT code, r²SCAN single point with Bader charges (9 atoms, 800 k-points): 26 s on 16 vCPUs (AMD EPYC)."]}}